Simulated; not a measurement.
{"formula": "Y2Ag5F12", "space_group": "C2/m", "property": "relaxed structure and formation energy", "method": {"name": "r²SCAN", "program": "dft", "known_error": "On oxides and halides in our tests, it missed measured formation enthalpies by 0.07 eV per atom and volumes by 1% on average. Its competing phases and elements may have used any of our builds. Put on one zero, their energies agreed within 0.13 meV per atom in nine of ten, but about one magnetic run in fifty ended in another state."}, "notes": ["The hull is built from a list of measured and predicted phases of these elements, in the same method. Most of those were relaxed by a learned potential and then loosely by DFT, which in a few left the potential's cell as it was.", "In our tests the cohesive energies of 22 transition metals missed by 0.4 eV per atom on average, and a compound carries its elements' errors in proportion.", "A label such as Ag1 counts that element's sites, in the structure's order.", "The formation energy is relative to fcc Ag, hcp Y (ferromagnetic in r²SCAN, unlike the real metal; the moments lower that metal by about 40 meV per Y atom) and F₂ molecules.", "Our list of phases has no other structure of this formula, so none was compared.", "Its gap is called direct or indirect in the zone of the magnetic cell, which is twice as large as the crystal's primitive cell and folds its bands.", "r²SCAN can choose the wrong magnetic order, or give one to a crystal that really has none."], "caution": "Some of these results are doubtful; see the notes after them.", "values": {"formation_energy_eV_per_atom": -2.471, "energy_above_hull_meV_per_atom": 125, "cohesive_energy_eV_per_atom": 4.21, "band_gap_eV": 0.7, "gap_is_direct": false, "least_direct_gap_eV": 0.72, "density_g_per_cm3": 5.25, "volume_Å3_per_atom": 15.75, "magnetic_order": "antiferromagnetic", "kind_of_order_is_decided_in_this_method": true, "net_moment_μB_per_formula_unit": 0.0, "dimensions_of_bonding": 3, "is_polar": false, "nearest_neighbours_Å": {"Ag–F": 2.13, "Y–F": 2.14}, "neighbours": {"Ag1": "4 F at 2.13 Å and 2 Ag at 2.98 Å [AgF₄ square]", "Ag2": "7 F (5 at 2.36 to 2.44 and 2 at 2.88 Å) and 2 Ag at 2.75 and 2.98 Å", "Ag3": "5 F (2 at 2.33, 2 at 2.45 and 1 at 2.73 Å) and 1 Ag at 2.75 Å [2 more F at 2.98 Å]", "Y": "6 F (2 at 2.14, 2 at 2.19 and 2 at 2.21 Å) [YF₆ octahedron, angles 72 to 105°]", "F1 and F2": "2 Y at 2.19 to 2.21 Å (103 to 108° apart) and 1 Ag at 2.44 to 2.73 Å", "F3": "4 Ag (3 at 2.13 to 2.45 and 1 at 2.88 Å)", "F4": "1 Y at 2.14 Å and 2 Ag at 2.33 and 2.43 Å"}, "shortest_distances_of_other_pairs_Å": {"Y–Y": 3.43, "Ag–Y": 3.92}, "lowest_mixture_of_other_formulas": [{"formula": "YAgF4", "space_group": "Pnma", "share_of_atoms": 0.632, "formation_energy_eV_per_atom": -3.386, "structure_is_by_analogy": true}, {"formula": "Ag3F4", "space_group": "I-42d", "share_of_atoms": 0.368, "formation_energy_eV_per_atom": -1.241, "structure_is_by_analogy": true}], "energy_above_that_mixture_meV_per_atom": 125}, "structure": {"cell": {"a": 10.252, "b": 6.998, "c": 8.342, "beta": 89.07}, "sites": [["Ag", "2a", 0, 0, 0], ["Ag", "4i", 0.2629, 0, 0.8428], ["Ag", "4i", 0.2975, 0, 0.1685], ["Y", "4h", 0, 0.2449, 0.5], ["F", "4i", 0.105, 0, 0.3979], ["F", "4i", 0.4021, 0, 0.6023], ["F", "8j", 0.126, 0.2191, 0.0837], ["F", "8j", 0.1352, 0.2292, 0.6928]], "relaxed_in": "r²SCAN", "before_relaxation": {"source": "a calculated one from the Alexandria database", "space_group": "C2/m", "cell": {"a": 10.927, "b": 6.953, "c": 8.908, "beta": 96.33}, "sites": [["Ag", "2a", 0, 0, 0], ["Ag", "4i", 0.2706, 0, 0.8124], ["Ag", "4i", 0.3005, 0, 0.1315], ["Y", "4h", 0, 0.2467, 0.5], ["F", "4i", 0.0905, 0, 0.4038], ["F", "4i", 0.4126, 0, 0.5984], ["F", "8j", 0.1293, 0.2368, 0.0697], ["F", "8j", 0.1411, 0.2407, 0.691]]}}, "notes_on_the_results": {"notes": ["DFT reaches this structure both by itself and after a learned potential has taken the relaxation's first steps. No distortion of lower symmetry was looked for, except any that an order of spins or orbitals brings, so the crystal may be unstable against one.", "Through its 4 F, Ag1 shares edges with 4 Ag, and corners with 4 Ag (Ag–F–Ag 170°). Through its 7 F, Ag2 shares edges with 6 Ag, and corners with 2 Ag and 4 Y. Through its 5 F, Ag3 shares edges with 4 Ag, and corners with 4 Y. Through its 6 F, Y shares edges with 2 Y, and corners with 8 Ag.", "Without a U, the gap in r²SCAN of a compound with moments on an open d shell can be several times too narrow."]}, "run_times": {"relaxation_and_ground_state": ["The learned potential PET-MAD, first guess at the structure, which DFT may not use (19 atoms): 11 s on 4 vCPUs (AMD EPYC).", "r²SCAN single point, 3 runs (19 atoms): from 15 s (60 k-points, light settings) to 22 s (36 k-points, spin-polarised) on 4 vCPUs (AMD EPYC), summing to 58 s.", "r²SCAN single point, 21 runs (spin-polarised): from 8 s (19 atoms, 72 k-points, light settings) to 54 s (38 atoms, 72 k-points) on 16 vCPUs, summing to 6.6 min.", "r²SCAN relaxation, 3 runs (19 atoms, spin-polarised): from 9 s (36 k-points, 2 steps) to 28 s (60 k-points, 8 steps) on 16 vCPUs (AMD EPYC), summing to 62 s.", "r²SCAN single point with band energies, 2 runs (38 atoms, 72 k-points, spin-polarised): 92 s (bands at 60 k-points) and 2.9 min (bands at 140 k-points) on 16 vCPUs (AMD EPYC).", "Together these used 3.3 vCPU-hours."]}}